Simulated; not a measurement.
{"material": "amorphous SiO₂/largely crystalline HfO₂ with an oxide layer of 75% Ti and 25% Hg", "family": "dipole layers between amorphous silica and largely crystalline hafnia", "design": {"dopant": "Ti", "codopant": "Hg", "share": 25}, "added_cations_1e14_per_cm2": {"Hg": 1.81, "Ti": 5.44}, "method": "Learned potentials made this structure. NEP89 quenched the two films, and PET-MAD relaxed them, and then, with every mass set to 25 u, melted the middle of the stack at 5000 K, held it at 3200 K for 4.5 ps, cooled it to 1400 K in 9 ps and then to 100 K, and relaxed it. r²SCAN at 500 eV (PAW, Γ point, dipole correction) then relaxed it for up to 12 steps, towards 0.12 eV/Å. Atoms tagged 0 stayed where the potentials put them, and those tagged 2 moved as one body. The undoped stacks' and crystalline oxides' values were calculated beforehand in the DFT code, with the same PAW files. A threshold shift is the vacuum step of a blank, which is the same stack with a layer of HfO₂, less this stack's.", "check_against_measurements": "This method missed its check: for six elements, differences between mean shifts were 0.32 V off, where 0.25 was allowed and predicting no change gives 0.44. That supports a large change's direction, and not its size. The other quantities are unchecked. No measured shift was compared for Hg. Measured with Ti alone, in other stacks: about +0.25 V for 1 nm of its oxide (Maeng et al., Applied Physics Letters 96, 082905, 2010).", "limits": "There is no silicon channel, gate metal or fixed charge, and the layer was put at the interface by hand. The potentials have no explicit long-range electrostatics. PET-MAD's energies favour large dipoles more than r²SCAN's do, so it probably exaggerates differences between layers. The slab's free faces can set its gap. The melt's height is fixed by an assumed volume for each oxide, which the added thickness mostly repeats.", "note": "This is one small glass. Its step scatters from glass to glass by 0.6 to 1.2 V, depending on the layer, so only the mean of many is a prediction. A state's shares are as the DFT code divides it among the atoms, and another division would give other shares.", "zero_of_the_shifts": "The blank only adds HfO₂ to HfO₂, which should shift nothing, yet its vacuum step lies 0.26 ± 0.05 V from that of the stack with no layer, for an unknown cause. So the zero of these shifts is unsure by about that much, and those from the blank were mostly more negative than the measured ones.", "threshold_shift_of_all_cells_V": {"mean": -0.39, "standard_error": 0.068, "cells": 112, "mean_from_the_stack_with_no_layer": -0.12}, "r2SCAN": {"vacuum_step_hafnia_less_silica_eV": -1.602, "slab_gap_eV": 2.504, "highest_filled_state_shares": {"O": 0.83, "Si": 0.04, "Hf": 0.0, "Ti": 0.01, "Hg": 0.13}, "lowest_empty_state_shares": {"O": 0.27, "Si": 0.02, "Hf": 0.02, "Ti": 0.51, "Hg": 0.19}, "threshold_shift_V": 0.312, "largest_force_left_eV_per_angstrom": 1.951, "dopants": {"Hg": {"effective_coordination_number": 2.27, "oxygen_bond_angstrom": 2.059, "share_of_its_oxygens_on_Si": 0.8, "share_of_its_oxygens_on_Hf": 0.2}, "Ti": {"effective_coordination_number": 4.24, "oxygen_bond_angstrom": 1.874, "share_of_its_oxygens_on_Si": 0.35, "share_of_its_oxygens_on_Hf": 0.57}}, "Si_O_Si_bridges": 41, "oxygens_on_one_Si": 14, "O_O_bonds": 0}, "structure_from_the_learned_potentials": {"cell_angstrom": [10.5, 10.5, 29.0], "elements": "O Si O Si O O O Si Si Si Si O O O O O O O Si O O O O O O O O Si Si O O O Si Si Si Si O O O O O Si O Si Si O O Si O O O Si Si Si O O Si O O O O O O O O O O Si Si O O Si O O O Hf Hf O O O O Hf Hf O O Hf O O O Hf Hf O Hf O O O O O O Hf Hf Hf O Hf Hf O O O O O O O O O Hf Hf Hf O O O O Hf Hf O O O Hf O O Hf O Hf Hf O Hf O O O O Hf O O O O O O O O Ti Ti O O O O Ti Ti Hg O Hg O O Ti Ti O O O", "tags": "0001110010001000011100110010001011000011000011100001111111001111101111101221112211222212211111211122221112111111111222212222221111212121221222221111111111111111111111", "positions_angstrom": [[5.39, 8.342, 5.762], [2.246, 3.444, 5.845], [2.34, 6.485, 7.829], [1.373, 8.472, 11.642], [9.643, 5.076, 11.266], [4.272, 6.563, 12.135], [1.194, 2.421, 5.128], [0.856, 8.887, 6.344], [6.947, 5.375, 13.605], [4.861, 2.137, 6.46], [2.404, 6.354, 6.2], [0.125, 1.775, 7.453], [9.376, 10.034, 10.285], [1.341, 10.381, 5.906], [5.27, 7.155, 8.077], [6.27, 3.005, 6.472], [5.158, 4.375, 8.32], [3.537, 3.316, 10.175], [2.882, 1.888, 10.652], [8.309, 5.963, 14.258], [3.773, 2.955, 5.553], [7.704, 4.504, 8.356], [8.442, 9.614, 12.613], [1.73, 5.304, 10.983], [3.962, 6.274, 5.832], [1.108, 8.76, 7.941], [2.129, 8.187, 10.195], [6.443, 4.4, 7.325], [5.823, 9.786, 6.375], [7.312, 9.922, 5.786], [6.866, 0.138, 9.936], [1.628, 7.661, 5.605], [4.795, 5.922, 15.884], [5.767, 1.024, 10.72], [0.986, 2.712, 8.433], [5.941, 8.342, 8.933], [6.418, 5.698, 6.332], [5.719, 9.681, 8.004], [0.789, 9.999, 11.995], [3.174, 5.929, 18.292], [4.353, 1.982, 8.011], [0.433, 1.247, 5.949], [5.031, 0.62, 5.902], [8.786, 10.09, 6.339], [9.748, 9.428, 11.72], [5.452, 8.15, 10.466], [1.183, 2.983, 14.347], [1.553, 7.498, 8.843], [9.752, 8.802, 6.076], [9.444, 0.815, 5.487], [1.853, 4.984, 5.51], [2.618, 2.769, 13.6], [0.298, 5.182, 10.164], [5.584, 7.451, 11.958], [6.189, 0.752, 12.246], [7.121, 3.755, 13.515], [6.942, 10.061, 13.106], [2.467, 1.988, 12.2], [0.121, 3.906, 9.08], [8.699, 10.322, 7.954], [7.576, 8.295, 9.104], [6.756, 6.238, 12.154], [5.976, 2.531, 10.112], [0.288, 6.542, 9.245], [1.649, 1.737, 9.603], [2.088, 3.343, 7.444], [5.652, 5.766, 14.491], [8.126, 9.824, 9.334], [4.756, 3.085, 9.159], [4.133, 0.79, 10.554], [6.026, 8.695, 12.954], [5.295, 6.881, 6.475], [5.949, 7.629, 20.1], [7.68, 0.54, 23.868], [7.352, 9.29, 22.055], [4.691, 5.784, 19.737], [7.253, 0.503, 18.708], [0.709, 7.6, 20.299], [10.121, 0.545, 23.817], [4.823, 9.296, 21.859], [5.9, 2.048, 15.962], [1.899, 4.265, 18.462], [0.99, 4.04, 22.344], [2.429, 4.038, 23.87], [4.87, 7.544, 23.817], [8.826, 5.79, 23.444], [5.982, 2.224, 18.421], [7.68, 4.04, 23.872], [2.103, 2.29, 22.056], [9.878, 2.302, 19.715], [6.934, 7.652, 18.089], [3.382, 0.532, 19.988], [7.5, 2.317, 14.901], [5.951, 0.505, 20.281], [2.43, 0.539, 23.87], [1.317, 0.782, 16.391], [8.327, 9.327, 18.217], [0.706, 0.619, 20.052], [7.352, 2.291, 22.056], [3.574, 5.789, 23.445], [3.575, 9.288, 23.444], [6.24, 4.041, 22.345], [3.637, 2.109, 14.661], [7.153, 3.864, 18.335], [9.748, 9.204, 19.685], [2.102, 9.29, 22.055], [2.327, 3.662, 16.549], [3.119, 9.229, 18.183], [3.201, 6.109, 15.518], [0.687, 2.496, 18.158], [8.442, 2.151, 18.284], [5.926, 3.977, 20.258], [3.427, 3.95, 19.769], [4.897, 4.421, 16.628], [4.517, 2.223, 19.764], [0.989, 0.54, 22.344], [8.826, 2.29, 23.445], [10.121, 4.045, 23.814], [10.075, 2.297, 21.86], [6.359, 5.71, 18.576], [7.681, 7.54, 23.869], [0.99, 7.54, 22.342], [8.825, 9.29, 23.444], [2.43, 7.538, 23.868], [10.074, 9.299, 21.858], [10.074, 5.799, 21.858], [4.543, 9.312, 19.724], [0.646, 9.188, 18.263], [8.703, 0.487, 20.128], [2.008, 7.578, 18.718], [2.102, 5.788, 22.055], [1.953, 0.422, 18.33], [6.24, 7.54, 22.344], [5.475, 7.142, 16.717], [6.239, 0.539, 22.343], [3.444, 7.569, 20.131], [7.353, 5.789, 22.058], [10.121, 7.545, 23.814], [0.705, 4.0, 20.251], [3.575, 2.289, 23.446], [4.825, 2.296, 21.861], [4.87, 4.044, 23.816], [4.871, 0.541, 23.816], [4.824, 5.798, 21.86], [8.443, 6.784, 17.014], [8.759, 7.275, 19.7], [5.858, 9.485, 18.199], [0.123, 4.827, 16.034], [2.542, 5.973, 12.477], [1.758, 4.981, 15.034], [1.082, 5.886, 13.703], [7.256, 0.351, 14.455], [2.255, 7.84, 12.774], [10.301, 7.9, 11.601], [4.239, 2.688, 16.32], [8.907, 5.502, 15.9], [0.008, 8.683, 15.338], [7.784, 4.101, 16.386], [7.83, 5.097, 10.277], [8.788, 4.348, 19.513], [9.379, 2.056, 15.559], [0.572, 2.361, 16.08], [9.858, 5.854, 19.858], [3.5, 1.851, 17.874], [0.623, 5.907, 18.463], [3.059, 4.34, 13.449]]}, "structure_after_r2SCAN": {"cell_angstrom": [10.5, 10.5, 29.0], "elements": "O Si O Si O O O Si Si Si Si O O O O O O O Si O O O O O O O O Si Si O O O Si Si Si Si O O O O O Si O Si Si O O Si O O O Si Si Si O O Si O O O O O O O O O O Si Si O O Si O O O Hf Hf O O O O Hf Hf O O Hf O O O Hf Hf O Hf O O O O O O Hf Hf Hf O Hf Hf O O O O O O O O O Hf Hf Hf O O O O Hf Hf O O O Hf O O Hf O Hf Hf O Hf O O O O Hf O O O O O O O O Ti Ti O O O O Ti Ti Hg O Hg O O Ti Ti O O O", "tags": "0001110010001000011100110010001011000011000011100001111111001111101111101221112211222212211111211122221112111111111222212222221111212121221222221111111111111111111111", "positions_angstrom": [[5.39, 8.342, 5.762], [2.246, 3.444, 5.845], [2.34, 6.485, 7.829], [1.163, 8.482, 11.646], [9.504, 5.083, 11.181], [3.872, 6.761, 12.189], [1.194, 2.421, 5.128], [0.856, 8.887, 6.344], [6.434, 5.14, 13.538], [4.861, 2.137, 6.46], [2.404, 6.354, 6.2], [0.125, 1.775, 7.453], [9.242, 10.17, 10.349], [1.341, 10.381, 5.906], [5.27, 7.155, 8.077], [6.27, 3.005, 6.472], [5.158, 4.375, 8.32], [3.478, 3.299, 10.163], [2.838, 1.854, 10.588], [7.77, 5.745, 14.236], [3.773, 2.955, 5.553], [7.704, 4.504, 8.356], [8.301, 9.54, 12.711], [1.6, 5.302, 11.037], [3.962, 6.274, 5.832], [1.108, 8.76, 7.941], [2.024, 8.164, 10.303], [6.443, 4.4, 7.325], [5.823, 9.786, 6.375], [7.312, 9.922, 5.786], [6.779, 0.184, 9.932], [1.628, 7.661, 5.605], [4.244, 5.542, 15.805], [5.717, 1.049, 10.765], [0.986, 2.712, 8.433], [5.941, 8.342, 8.933], [6.418, 5.698, 6.332], [5.719, 9.681, 8.004], [0.573, 9.999, 12.12], [2.354, 5.517, 18.151], [4.353, 1.982, 8.011], [0.433, 1.247, 5.949], [5.031, 0.62, 5.902], [8.786, 10.09, 6.339], [9.535, 9.454, 11.725], [5.352, 8.099, 10.437], [0.731, 2.756, 14.12], [1.553, 7.498, 8.843], [9.752, 8.802, 6.076], [9.444, 0.815, 5.487], [1.853, 4.984, 5.51], [2.239, 2.582, 13.502], [0.196, 5.179, 10.131], [5.31, 7.415, 11.922], [6.133, 0.705, 12.289], [6.636, 3.525, 13.392], [6.765, 9.941, 13.153], [2.262, 1.864, 12.084], [0.121, 3.906, 9.08], [8.699, 10.322, 7.954], [7.559, 8.344, 9.188], [6.299, 6.044, 12.107], [5.912, 2.566, 10.18], [0.277, 6.551, 9.24], [1.626, 1.678, 9.543], [2.088, 3.343, 7.444], [5.105, 5.413, 14.406], [8.049, 9.905, 9.325], [4.726, 3.09, 9.156], [4.096, 0.778, 10.576], [5.853, 8.595, 12.932], [5.295, 6.881, 6.475], [5.1, 7.229, 19.988], [6.79, 0.112, 23.738], [6.462, 8.862, 21.924], [3.878, 5.367, 19.611], [6.452, 0.122, 18.574], [-0.156, 7.209, 20.152], [9.23, 0.117, 23.687], [3.933, 8.868, 21.728], [5.36, 1.79, 15.772], [1.084, 3.861, 18.341], [0.099, 3.612, 22.213], [1.539, 3.611, 23.74], [3.98, 7.116, 23.686], [7.935, 5.362, 23.313], [5.126, 1.85, 18.2], [6.79, 3.612, 23.742], [1.212, 1.862, 21.925], [9.085, 1.874, 19.533], [6.228, 7.288, 18.055], [2.515, 0.125, 19.869], [6.984, 2.144, 14.825], [5.096, 0.129, 20.121], [1.54, 0.111, 23.739], [0.876, 0.183, 15.906], [7.587, 8.986, 18.074], [-0.13, 0.18, 19.878], [6.462, 1.863, 21.926], [2.684, 5.361, 23.314], [2.685, 8.86, 23.313], [5.349, 3.613, 22.214], [3.113, 1.816, 14.604], [6.346, 3.494, 18.196], [8.959, 8.846, 19.551], [1.212, 8.862, 21.925], [1.674, 3.272, 16.395], [2.373, 8.776, 18.106], [2.679, 5.765, 15.416], [-0.005, 1.949, 17.853], [7.648, 1.758, 18.089], [5.082, 3.529, 20.091], [2.612, 3.527, 19.587], [4.317, 4.057, 16.597], [3.72, 1.815, 19.644], [0.098, 0.112, 22.214], [7.936, 1.862, 23.315], [9.23, 3.617, 23.683], [9.184, 1.869, 21.729], [5.636, 5.344, 18.54], [6.79, 7.112, 23.739], [0.1, 7.112, 22.211], [7.935, 8.862, 23.314], [1.539, 7.11, 23.737], [9.184, 8.871, 21.728], [9.183, 5.371, 21.728], [3.754, 8.871, 19.619], [-0.09, 8.796, 18.072], [7.876, 0.127, 19.991], [1.202, 7.148, 18.639], [1.212, 5.36, 21.925], [1.251, -0.02, 18.289], [5.349, 7.112, 22.213], [4.884, 6.767, 16.606], [5.349, 0.111, 22.213], [2.617, 7.118, 20.033], [6.462, 5.361, 21.927], [9.231, 7.117, 23.684], [-0.09, 3.467, 20.051], [2.685, 1.861, 23.315], [3.934, 1.868, 21.731], [3.98, 3.616, 23.686], [3.98, 0.114, 23.685], [3.933, 5.371, 21.73], [7.811, 6.475, 16.959], [7.9, 6.911, 19.578], [5.104, 9.074, 18.115], [-0.385, 4.684, 15.874], [2.29, 5.838, 12.59], [1.222, 4.716, 14.958], [0.737, 5.769, 13.601], [6.967, 0.078, 14.596], [1.874, 8.009, 13.067], [10.111, 7.932, 11.52], [3.692, 2.29, 16.317], [8.318, 5.223, 15.883], [1.321, 9.301, 14.477], [7.205, 3.781, 16.273], [7.615, 5.146, 10.278], [7.972, 3.939, 19.384], [8.981, 1.949, 15.328], [0.134, 1.998, 15.837], [8.987, 5.489, 19.755], [2.728, 1.388, 17.713], [-0.219, 5.475, 18.382], [2.692, 4.145, 13.382]]}, "run_times": ["melt and quench of 2 cells with the learned potential PET-MAD, 64 runs (166 atoms): 3,304 to 5,383 s each on 4 vCPUs (AMD EPYC, Intel Xeon).", "r²SCAN relaxation, 123 runs (166 atoms): 114 to 1,283 s each on 16 vCPUs (AMD EPYC, Intel Xeon).", "HSE06 single point, 4 runs (166 atoms): 434 to 530 s each on 16 vCPUs (AMD EPYC)."]}